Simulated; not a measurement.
{"material": "amorphous Zr₀.₆Ge₀.₄O₂ on Si", "family": "amorphous insulators on silicon, germanium and other cubic channels", "design": {"channel": "Si", "host": "Zr", "guest": "Ge", "share": 0.4, "nitrogen": 0}, "what": "one periodic stack of amorphous Zr₀.₆Ge₀.₄O₂ and Si(001), with two interfaces", "formula": "Zr24Ge16O96Si88", "method": "A stack is periodic, with two abrupt interfaces on Si(001), and has no native oxide, interlayer, hydrogen or fixed charge. The insulator has just enough extra anions to take the electrons of the faces' cut bonds. The insulator was melted and quenched between the faces by the learned potential PET-MAD, with every mass set to 25 u, under restraints that keep the channel whole, its back bonds free of anions, the anions apart and the film unpolarised. Then r²SCAN relaxed it for up to about eight steps at one k-point, with the channel's inner planes held, and lined up the two sides by the potentials at their atoms. The insulator's edges are medians over 6 cells of the glass alone, which PET-MAD quenched and r²SCAN relaxed. They are from PBE0 with 1/ε∞ of exact exchange, in one snapshot of PET-MAD's zero-point and 300 K vibrations. The channel's edges are HSE06's at r²SCAN's lattice, with the valence edge raised as spin–orbit coupling raises r²SCAN's. The code is our DFT code, but for the channel's lattice and spin–orbit shift and the glass's ε∞, which are VASP's.", "check_against_measurements": {"summary": "This method failed its check, against internal photoemission from one group on 12 channels and photoemission from seven groups on silicon. Between channels, a change in the insulator's conduction edge over the channel's valence edge was 0.68 eV off (root mean square), where 0.5 was allowed and predicting no change gives 0.70. A change of insulator was 0.69 eV off for electrons, against 0.64, and 0.87 for holes, against 0.92. Without silica, both were about twice as far off as predicting no change. Against internal photoemission, the conduction edges of insulators other than silica lay 0.5 eV too low on silicon, on average, and 0.5 eV too high on germanium. Barriers for holes were 0.7 eV too high on average, and Al₂O₃'s and HfO₂'s on silicon 0.9 to 2.3 eV too high. Nine of the alloy channels weren't compared, SiGe among them. The channel's gap, which the barrier for electrons subtracts, is unchecked, as are the density, the permittivity and the bonds.", "properties": {}}, "caveats": ["The potential feels no long-range field, and it sets where the ions near the interface end up, and so the interface's dipole. Melting eight pairs again in r²SCAN moved their mean barriers by up to 0.7 eV, and the standard errors leave that out.", "A stack has a gap if r²SCAN gives it over 0.3 eV at its one k-point. The others are averaged in, and the mean is unsound if they are the majority.", "By our own rule, a cell is partly crystallised if its cations' strongest Bragg peak is over half a perfect crystal's. Glassy ones have 0.15 to 0.4 of it, and some lie between.", "The hybrid's gaps of these glasses can miss those of real films by about 2 eV either way. Silica's is 9.9 eV against a measured 8.9 (Afanas'ev and Stesmans, 2000)."], "why_null": "On silicon, melts by this potential put the conduction edges of Al₂O₃, AlN and ZrO₂ 0.9 to 1.7 eV below those from internal photoemission, so such melts' barriers are left null where the cations are mostly Al or mostly Zr.", "against_photoemission": "This very pair wasn't compared. In the check's ZrO₂ on Si, the insulator's conduction edge over the channel's valence edge is 0.57 eV below the median of 3 series of measurements (whose values span 1.0 eV), and the barrier for holes is 0.30 eV above the median of 3 series of measurements (whose values span 0.6 eV). This design may miss by another amount.", "this_stack": {"electron_barrier_ev": null, "hole_barrier_ev": null, "r2scan_gap_at_one_k_point_ev": 0.175}, "mean_of_all_stacks": {"electron_barrier_ev": null, "hole_barrier_ev": null, "percent_with_a_gap": 60.0}, "partly_crystallised": false, "strongest_bragg_peak_of_the_cations": 0.179, "mean_atom_of_the_channel_faces": {"bonds_to_insulator_anions": 2.0, "bonds_to_insulator_cations": 0.0, "bonds_along_the_face": 0.0, "share_with_under_four_bonds": 0.0}, "largest_force_left_ev_angstrom": 0.06, "quench_ps": 14.4, "structure_from_learned_potential": {"lattice_angstrom": [[10.88, 0.0, 0.0], [0.0, 10.88, 0.0], [0.0, 0.0, 32.544]], "sites_fractional": [["Si", 0.9694, 0.9957, 0.4171], ["Si", 0.2786, 0.2773, 0.419], ["Si", 0.9818, 0.4915, 0.4184], ["Si", 0.2672, 0.7799, 0.4206], ["Si", 0.4718, 0.9949, 0.4175], ["Si", 0.78, 0.2742, 0.4193], ["Si", 0.4762, 0.4986, 0.4208], ["Si", 0.7734, 0.7757, 0.4211], ["Si", 0.1275, 0.3806, 0.3781], ["Si", 0.3721, 0.1325, 0.374], ["Si", 0.1213, 0.8835, 0.3788], ["Si", 0.3708, 0.6346, 0.3766], ["Si", 0.6253, 0.3833, 0.3809], ["Si", 0.8702, 0.132, 0.3725], ["Si", 0.6228, 0.8798, 0.3794], ["Si", 0.8743, 0.6326, 0.3768], ["Si", 0.0056, 0.2537, 0.3345], ["Si", 0.2473, 0.0024, 0.3347], ["Si", 0.003, 0.7535, 0.3354], ["Si", 0.2502, 0.5037, 0.335], ["Si", 0.5056, 0.2556, 0.3356], ["Si", 0.7457, 0.0001, 0.3344], ["Si", 0.5032, 0.7528, 0.3354], ["Si", 0.7492, 0.503, 0.3359], ["Si", 0.125, 0.125, 0.2925], ["Si", 0.375, 0.375, 0.2925], ["Si", 0.125, 0.625, 0.2925], ["Si", 0.375, 0.875, 0.2925], ["Si", 0.625, 0.125, 0.2925], ["Si", 0.875, 0.375, 0.2925], ["Si", 0.625, 0.625, 0.2925], ["Si", 0.875, 0.875, 0.2925], ["Si", 0.0, 0.0, 0.2507], ["Si", 0.25, 0.25, 0.2507], ["Si", 0.0, 0.5, 0.2507], ["Si", 0.25, 0.75, 0.2507], ["Si", 0.5, 0.0, 0.2507], ["Si", 0.75, 0.25, 0.2507], ["Si", 0.5, 0.5, 0.2507], ["Si", 0.75, 0.75, 0.2507], ["Si", 0.125, 0.375, 0.2089], ["Si", 0.375, 0.125, 0.2089], ["Si", 0.125, 0.875, 0.2089], ["Si", 0.375, 0.625, 0.2089], ["Si", 0.625, 0.375, 0.2089], ["Si", 0.875, 0.125, 0.2089], ["Si", 0.625, 0.875, 0.2089], ["Si", 0.875, 0.625, 0.2089], ["Si", 0.0, 0.25, 0.1672], ["Si", 0.25, 0.0, 0.1672], ["Si", 0.0, 0.75, 0.1672], ["Si", 0.25, 0.5, 0.1672], ["Si", 0.5, 0.25, 0.1672], ["Si", 0.75, 0.0, 0.1672], ["Si", 0.5, 0.75, 0.1672], ["Si", 0.75, 0.5, 0.1672], ["Si", 0.125, 0.125, 0.1254], ["Si", 0.375, 0.375, 0.1254], ["Si", 0.125, 0.625, 0.1254], ["Si", 0.375, 0.875, 0.1254], ["Si", 0.625, 0.125, 0.1254], ["Si", 0.875, 0.375, 0.1254], ["Si", 0.625, 0.625, 0.1254], ["Si", 0.875, 0.875, 0.1254], ["Si", 0.9963, 0.9995, 0.0843], ["Si", 0.2546, 0.2463, 0.0827], ["Si", 0.9979, 0.499, 0.0837], ["Si", 0.2554, 0.7485, 0.0851], ["Si", 0.5032, 0.9949, 0.0829], ["Si", 0.7493, 0.251, 0.0821], ["Si", 0.5013, 0.4973, 0.0821], ["Si", 0.7545, 0.749, 0.0827], ["Si", 0.1242, 0.3739, 0.0437], ["Si", 0.3781, 0.1147, 0.0401], ["Si", 0.1239, 0.8689, 0.0465], ["Si", 0.38, 0.6306, 0.0416], ["Si", 0.622, 0.3697, 0.038], ["Si", 0.874, 0.1226, 0.0409], ["Si", 0.6331, 0.875, 0.0404], ["Si", 0.8765, 0.6216, 0.0398], ["Si", 0.0211, 0.2284, 0.002], ["Si", 0.221, 0.0095, 0.0033], ["Si", 0.0333, 0.7231, 0.0024], ["Si", 0.2351, 0.5162, 0.0047], ["Si", 0.52, 0.2142, 0.9964], ["Si", 0.7378, 0.0159, 0.9959], ["Si", 0.5266, 0.7348, 0.9985], ["Si", 0.7295, 0.5192, 0.998], ["Zr", 0.696, 0.4982, 0.8984], ["Zr", 0.7739, 0.7524, 0.8432], ["O", 0.6889, 0.9242, 0.8758], ["O", 0.3966, 0.828, 0.6267], ["O", 0.0641, 0.6577, 0.6266], ["O", 0.303, 0.4466, 0.9686], ["Zr", 0.7315, 0.2149, 0.8264], ["Zr", 0.2366, 0.7324, 0.6082], ["O", 0.8205, 0.5766, 0.6048], ["Ge", 0.939, 0.4508, 0.8348], ["Ge", 0.1028, 0.8837, 0.93], ["O", 0.8855, 0.3297, 0.8024], ["Zr", 0.149, 0.6037, 0.505], ["Ge", 0.5396, 0.8259, 0.5962], ["O", 0.4589, 0.7664, 0.7042], ["O", 0.111, 0.1147, 0.6674], ["O", 0.0664, 0.672, 0.7417], ["O", 0.8753, 0.883, 0.4295], ["O", 0.904, 0.2103, 0.7105], ["Zr", 0.502, 0.0695, 0.7565], ["O", 0.2336, 0.8812, 0.6856], ["O", 0.7597, 0.9786, 0.7177], ["Zr", 0.4278, 0.5903, 0.6995], ["Zr", 0.5575, 0.0431, 0.516], ["Ge", 0.0033, 0.8861, 0.5714], ["O", 0.8644, 0.086, 0.7884], ["O", 0.636, 0.3445, 0.7931], ["O", 0.5203, 0.8646, 0.4951], ["Ge", 0.628, 0.3659, 0.7416], ["O", 0.5197, 0.0755, 0.4553], ["Zr", 0.009, 0.2015, 0.7746], ["Zr", 0.7976, 0.8758, 0.6592], ["O", 0.717, 0.337, 0.8719], ["O", 0.2473, 0.0073, 0.8448], ["O", 0.8797, 0.385, 0.4261], ["O", 0.7639, 0.2102, 0.4628], ["O", 0.0082, 0.3737, 0.8764], ["O", 0.7339, 0.4583, 0.7185], ["O", 0.738, 0.0294, 0.5181], ["Ge", 0.3236, 0.1057, 0.8805], ["O", 0.0999, 0.2079, 0.8264], ["Zr", 0.2716, 0.2871, 0.5207], ["O", 0.2848, 0.4261, 0.7902], ["O", 0.6254, 0.7611, 0.8044], ["O", 0.8862, 0.8739, 0.6079], ["O", 0.3826, 0.3835, 0.4285], ["Zr", 0.3023, 0.3407, 0.7347], ["Ge", 0.8386, 0.9704, 0.9], ["O", 0.2001, 0.1823, 0.9073], ["O", 0.6316, 0.1179, 0.9873], ["O", 0.399, 0.6477, 0.7715], ["O", 0.9013, 0.8368, 0.8782], ["Ge", 0.7673, 0.1361, 0.6989], ["O", 0.6503, 0.687, 0.8875], ["O", 0.9737, 0.2613, 0.9564], ["O", 0.4281, 0.9125, 0.7742], ["Ge", 0.2809, 0.4148, 0.6245], ["O", 0.5216, 0.9638, 0.5718], ["O", 0.3538, 0.349, 0.5822], ["O", 0.5228, 0.4815, 0.91], ["O", 0.1105, 0.2488, 0.5438], ["O", 0.1966, 0.7677, 0.8071], ["O", 0.4114, 0.7929, 0.8495], ["O", 0.3994, 0.1545, 0.5353], ["O", 0.9796, 0.8842, 0.6938], ["Zr", 0.757, 0.2215, 0.6011], ["O", 0.1162, 0.2976, 0.7344], ["O", 0.8249, 0.6968, 0.6814], ["O", 0.4585, 0.2443, 0.9533], ["O", 0.8318, 0.5628, 0.8498], ["Ge", 0.4709, 0.7721, 0.7952], ["O", 0.2531, 0.4625, 0.5048], ["O", 0.318, 0.5687, 0.6391], ["O", 0.8731, 0.7963, 0.7916], ["Ge", 0.3977, 0.8922, 0.6801], ["O", 0.0029, 0.7928, 0.9593], ["O", 0.2301, 0.9391, 0.9589], ["O", 0.7829, 0.9628, 0.952], ["O", 0.3672, 0.89, 0.4279], ["O", 0.5667, 0.5688, 0.6602], ["Ge", 0.2517, 0.8475, 0.8482], ["O", 0.6253, 0.625, 0.9894], ["Zr", 0.9994, 0.6403, 0.6884], ["Zr", 0.7353, 0.5188, 0.6596], ["Ge", 0.1112, 0.9844, 0.6964], ["Ge", 0.0102, 0.3332, 0.5744], ["O", 0.3704, 0.1883, 0.7578], ["Zr", 0.0567, 0.2962, 0.6718], ["Zr", 0.0165, 0.201, 0.9008], ["O", 0.3716, 0.2523, 0.8623], ["O", 0.996, 0.0765, 0.4571], ["Zr", 0.2024, 0.6061, 0.7766], ["O", 0.4709, 0.0243, 0.6928], ["O", 0.1442, 0.8862, 0.5962], ["O", 0.2572, 0.5338, 0.7191], ["O", 0.4809, 0.418, 0.725], ["O", 0.7289, 0.7208, 0.4648], ["O", 0.2681, 0.3273, 0.6706], ["O", 0.9922, 0.7313, 0.5478], ["Zr", 0.3826, 0.3795, 0.9183], ["O", 0.8686, 0.269, 0.5487], ["O", 0.6385, 0.8326, 0.6375], ["Zr", 0.2102, 0.3587, 0.8413], ["O", 0.1211, 0.3927, 0.6161], ["O", 0.2481, 0.672, 0.5547], ["O", 0.7036, 0.3498, 0.6359], ["O", 0.9434, 0.2647, 0.6199], ["O", 0.4354, 0.0067, 0.8995], ["O", 0.6056, 0.1919, 0.5678], ["Zr", 0.5784, 0.7049, 0.4999], ["Zr", 0.905, 0.9308, 0.7575], ["O", 0.5648, 0.7046, 0.5624], ["O", 0.4931, 0.7977, 0.9549], ["O", 0.2225, 0.7208, 0.4634], ["O", 0.1331, 0.6174, 0.9895], ["O", 0.0761, 0.0237, 0.7493], ["O", 0.6365, 0.2058, 0.7211], ["O", 0.9822, 0.0061, 0.5394], ["O", 0.1271, 0.1235, 0.9964], ["O", 0.5085, 0.5696, 0.4633], ["O", 0.0098, 0.0096, 0.9172], ["O", 0.6085, 0.0976, 0.8049], ["O", 0.9648, 0.4675, 0.6809], ["O", 0.7775, 0.4784, 0.9532], ["O", 0.762, 0.0846, 0.6472], ["Ge", 0.9595, 0.6145, 0.5851], ["O", 0.0292, 0.5473, 0.4609], ["Zr", 0.8828, 0.1252, 0.5049], ["O", 0.2399, 0.2256, 0.4631], ["Zr", 0.5353, 0.8479, 0.8978], ["O", 0.0769, 0.5012, 0.8125], ["O", 0.2582, 0.4679, 0.8838], ["Ge", 0.4472, 0.1709, 0.592], ["O", 0.1782, 0.7972, 0.8929], ["O", 0.8503, 0.1214, 0.8772], ["O", 0.0137, 0.4918, 0.5535]]}, "structure_after_r2scan": {"lattice_angstrom": [[10.88, 0.0, 0.0], [0.0, 10.88, 0.0], [0.0, 0.0, 32.544]], "sites_fractional": [["Si", 0.9728, 0.9948, 0.417], ["Si", 0.2816, 0.2746, 0.4168], ["Si", 0.9794, 0.4841, 0.4182], ["Si", 0.2738, 0.7769, 0.4211], ["Si", 0.4754, 0.9927, 0.42], ["Si", 0.7819, 0.2649, 0.4198], ["Si", 0.4763, 0.4961, 0.4198], ["Si", 0.7817, 0.7726, 0.4214], ["Si", 0.1274, 0.3775, 0.3775], ["Si", 0.3769, 0.128, 0.3738], ["Si", 0.1251, 0.8811, 0.3793], ["Si", 0.3724, 0.633, 0.3757], ["Si", 0.6274, 0.3789, 0.3812], ["Si", 0.8717, 0.1282, 0.3716], ["Si", 0.6256, 0.8774, 0.3808], ["Si", 0.8767, 0.6291, 0.3762], ["Si", 0.0048, 0.2524, 0.3344], ["Si", 0.2482, 0.0014, 0.3351], ["Si", 0.0045, 0.7531, 0.3358], ["Si", 0.2495, 0.5029, 0.3351], ["Si", 0.5066, 0.2545, 0.3357], ["Si", 0.7449, 0.9979, 0.3348], ["Si", 0.5046, 0.7534, 0.3359], ["Si", 0.749, 0.5012, 0.3363], ["Si", 0.125, 0.125, 0.2925], ["Si", 0.375, 0.375, 0.2925], ["Si", 0.125, 0.625, 0.2925], ["Si", 0.375, 0.875, 0.2925], ["Si", 0.625, 0.125, 0.2925], ["Si", 0.875, 0.375, 0.2925], ["Si", 0.625, 0.625, 0.2925], ["Si", 0.875, 0.875, 0.2925], ["Si", 0.0, 0.0, 0.2507], ["Si", 0.25, 0.25, 0.2507], ["Si", 0.0, 0.5, 0.2507], ["Si", 0.25, 0.75, 0.2507], ["Si", 0.5, 0.0, 0.2507], ["Si", 0.75, 0.25, 0.2507], ["Si", 0.5, 0.5, 0.2507], ["Si", 0.75, 0.75, 0.2507], ["Si", 0.125, 0.375, 0.2089], ["Si", 0.375, 0.125, 0.2089], ["Si", 0.125, 0.875, 0.2089], ["Si", 0.375, 0.625, 0.2089], ["Si", 0.625, 0.375, 0.2089], ["Si", 0.875, 0.125, 0.2089], ["Si", 0.625, 0.875, 0.2089], ["Si", 0.875, 0.625, 0.2089], ["Si", 0.0, 0.25, 0.1672], ["Si", 0.25, 0.0, 0.1672], ["Si", 0.0, 0.75, 0.1672], ["Si", 0.25, 0.5, 0.1672], ["Si", 0.5, 0.25, 0.1672], ["Si", 0.75, 0.0, 0.1672], ["Si", 0.5, 0.75, 0.1672], ["Si", 0.75, 0.5, 0.1672], ["Si", 0.125, 0.125, 0.1254], ["Si", 0.375, 0.375, 0.1254], ["Si", 0.125, 0.625, 0.1254], ["Si", 0.375, 0.875, 0.1254], ["Si", 0.625, 0.125, 0.1254], ["Si", 0.875, 0.375, 0.1254], ["Si", 0.625, 0.625, 0.1254], ["Si", 0.875, 0.875, 0.1254], ["Si", 0.9957, 0.9996, 0.0846], ["Si", 0.2538, 0.2459, 0.0829], ["Si", 0.998, 0.4985, 0.0837], ["Si", 0.2552, 0.7483, 0.0852], ["Si", 0.5027, 0.995, 0.0832], ["Si", 0.748, 0.2509, 0.082], ["Si", 0.5012, 0.4974, 0.0822], ["Si", 0.754, 0.7484, 0.0825], ["Si", 0.1241, 0.3731, 0.0433], ["Si", 0.3754, 0.1127, 0.0403], ["Si", 0.1212, 0.8676, 0.0469], ["Si", 0.379, 0.6295, 0.0415], ["Si", 0.6187, 0.3682, 0.0375], ["Si", 0.8714, 0.1207, 0.041], ["Si", 0.631, 0.8742, 0.0403], ["Si", 0.8735, 0.6185, 0.0393], ["Si", 0.019, 0.2267, 0.0032], ["Si", 0.2173, 0.008, 0.0039], ["Si", 0.0305, 0.7212, 0.0035], ["Si", 0.2344, 0.516, 0.0048], ["Si", 0.5153, 0.2124, 0.9969], ["Si", 0.7335, 0.0158, 0.9963], ["Si", 0.525, 0.7332, 0.999], ["Si", 0.7255, 0.5163, 0.9976], ["Zr", 0.6903, 0.4913, 0.8968], ["Zr", 0.7681, 0.745, 0.8418], ["O", 0.6801, 0.9177, 0.8765], ["O", 0.3975, 0.8171, 0.6236], ["O", 0.0639, 0.6488, 0.6231], ["O", 0.2991, 0.4496, 0.967], ["Zr", 0.7295, 0.2071, 0.8234], ["Zr", 0.2353, 0.7266, 0.6051], ["O", 0.8214, 0.5658, 0.5998], ["Ge", 0.9337, 0.4415, 0.8318], ["Ge", 0.0985, 0.8799, 0.9311], ["O", 0.8827, 0.3199, 0.799], ["Zr", 0.1521, 0.5921, 0.5029], ["Ge", 0.5408, 0.8178, 0.5933], ["O", 0.4504, 0.7468, 0.7016], ["O", 0.1086, 0.0995, 0.663], ["O", 0.0649, 0.6618, 0.7381], ["O", 0.8785, 0.8841, 0.4313], ["O", 0.8982, 0.1974, 0.7045], ["Zr", 0.4991, 0.0588, 0.754], ["O", 0.2325, 0.8687, 0.6811], ["O", 0.7613, 0.9669, 0.7121], ["Zr", 0.4252, 0.5722, 0.6917], ["Zr", 0.5652, 0.0515, 0.5177], ["Ge", 0.0028, 0.8761, 0.5664], ["O", 0.8624, 0.0751, 0.7846], ["O", 0.6346, 0.3318, 0.7878], ["O", 0.5576, 0.8717, 0.4938], ["Ge", 0.6246, 0.3516, 0.7363], ["O", 0.5196, 0.0793, 0.4571], ["Zr", 0.0049, 0.1925, 0.7699], ["Zr", 0.7994, 0.8615, 0.6549], ["O", 0.7158, 0.3314, 0.868], ["O", 0.2361, 0.9965, 0.8434], ["O", 0.8805, 0.3758, 0.4286], ["O", 0.7664, 0.1927, 0.4625], ["O", 0.0056, 0.3584, 0.872], ["O", 0.7316, 0.4428, 0.7131], ["O", 0.7464, 0.0703, 0.5342], ["Ge", 0.3135, 0.0961, 0.8783], ["O", 0.1039, 0.1983, 0.8184], ["Zr", 0.2609, 0.2679, 0.5173], ["O", 0.2778, 0.4153, 0.7873], ["O", 0.618, 0.7564, 0.8038], ["O", 0.8859, 0.8615, 0.6028], ["O", 0.382, 0.3819, 0.4286], ["Zr", 0.2949, 0.332, 0.7319], ["Ge", 0.8303, 0.9639, 0.8998], ["O", 0.189, 0.1739, 0.9046], ["O", 0.6298, 0.1198, 0.9867], ["O", 0.3901, 0.6396, 0.7735], ["O", 0.8922, 0.8307, 0.8774], ["Ge", 0.762, 0.1235, 0.692], ["O", 0.644, 0.6775, 0.8853], ["O", 0.9688, 0.2602, 0.9573], ["O", 0.422, 0.9041, 0.7725], ["Ge", 0.2734, 0.4025, 0.6207], ["O", 0.527, 0.9585, 0.5704], ["O", 0.343, 0.331, 0.5789], ["O", 0.5182, 0.4695, 0.9083], ["O", 0.0872, 0.2354, 0.5355], ["O", 0.1827, 0.7547, 0.8077], ["O", 0.4019, 0.7858, 0.8488], ["O", 0.3877, 0.1363, 0.5328], ["O", 0.9792, 0.8675, 0.6895], ["Zr", 0.7488, 0.2011, 0.5919], ["O", 0.1104, 0.2863, 0.7289], ["O", 0.8242, 0.6824, 0.6767], ["O", 0.4491, 0.2401, 0.954], ["O", 0.8289, 0.5547, 0.8476], ["Ge", 0.463, 0.7648, 0.7951], ["O", 0.2493, 0.4449, 0.5034], ["O", 0.3139, 0.5553, 0.6345], ["O", 0.8652, 0.7894, 0.7896], ["Ge", 0.3972, 0.8766, 0.6775], ["O", 0.9976, 0.7906, 0.9604], ["O", 0.2258, 0.9378, 0.9592], ["O", 0.7785, 0.9614, 0.9522], ["O", 0.3735, 0.8856, 0.4314], ["O", 0.5658, 0.5499, 0.6538], ["Ge", 0.2412, 0.8365, 0.8478], ["O", 0.6235, 0.624, 0.9891], ["Zr", 0.9974, 0.6267, 0.685], ["Zr", 0.7362, 0.499, 0.6536], ["Ge", 0.1083, 0.9697, 0.6923], ["Ge", 0.0025, 0.328, 0.5706], ["O", 0.3696, 0.1802, 0.7537], ["Zr", 0.0487, 0.2789, 0.6667], ["Zr", 0.0058, 0.1942, 0.9027], ["O", 0.3636, 0.2419, 0.8607], ["O", 0.0028, 0.0826, 0.4551], ["Zr", 0.1996, 0.598, 0.7744], ["O", 0.4739, 0.0055, 0.6909], ["O", 0.1431, 0.8787, 0.5916], ["O", 0.2571, 0.5232, 0.7161], ["O", 0.4771, 0.4058, 0.7206], ["O", 0.7432, 0.7081, 0.4644], ["O", 0.2622, 0.318, 0.6668], ["O", 0.9933, 0.722, 0.5435], ["Zr", 0.3744, 0.3731, 0.9178], ["O", 0.8587, 0.2848, 0.5446], ["O", 0.638, 0.8177, 0.6349], ["Zr", 0.2029, 0.3486, 0.8389], ["O", 0.1146, 0.378, 0.6115], ["O", 0.2493, 0.6622, 0.5525], ["O", 0.7106, 0.3311, 0.6308], ["O", 0.9412, 0.2422, 0.6138], ["O", 0.425, 0.9983, 0.8981], ["O", 0.5776, 0.2001, 0.5692], ["Zr", 0.5883, 0.7028, 0.4975], ["Zr", 0.9014, 0.9197, 0.7542], ["O", 0.5628, 0.6974, 0.5592], ["O", 0.4899, 0.7939, 0.9548], ["O", 0.2292, 0.7116, 0.4629], ["O", 0.1322, 0.618, 0.9904], ["O", 0.0727, 0.0121, 0.7446], ["O", 0.633, 0.1916, 0.7161], ["O", 0.9826, 0.9904, 0.5321], ["O", 0.126, 0.1238, 0.9956], ["O", 0.5097, 0.5719, 0.4612], ["O", 0.0026, 0.003, 0.9171], ["O", 0.6078, 0.0869, 0.8017], ["O", 0.9609, 0.4539, 0.6752], ["O", 0.7695, 0.4743, 0.952], ["O", 0.7574, 0.07, 0.6409], ["Ge", 0.9604, 0.6075, 0.5812], ["O", 0.0277, 0.5439, 0.4599], ["Zr", 0.899, 0.1338, 0.5049], ["O", 0.2409, 0.2137, 0.4596], ["Zr", 0.5266, 0.8407, 0.8972], ["O", 0.0717, 0.492, 0.8097], ["O", 0.2514, 0.4571, 0.8817], ["Ge", 0.4247, 0.1594, 0.5908], ["O", 0.1725, 0.7919, 0.894], ["O", 0.8441, 0.1135, 0.876], ["O", 0.0187, 0.4863, 0.5502]]}, "definitions": "The barrier for holes is the channel's valence edge less the insulator's, and that for electrons is the insulator's conduction edge less the channel's. By our own rule, the glass's valence edge passes over one filled level for every 20 anions, which in oxides usually puts it 0.2 to 0.7 eV under the highest, and with nitrogen can put it further. Its conduction edge passes over up to as many empty levels that are spread over fewer than ten atoms.", "run_times": ["r²SCAN and HSE06 on the channel's crystal in our DFT code (8 atoms): 26 s on 16 vCPUs (Intel Xeon).", "melt, quench and vibrations of the glass with PET-MAD, 6 runs (105 atoms): 1,960 to 2,184 s each on 4 vCPUs (AMD EPYC).", "r²SCAN relaxation of the glass in our DFT code, 6 runs (105 atoms): 187 to 581 s each on 16 vCPUs (AMD EPYC, Intel Xeon).", "levels of the glass in our DFT code, once with HSE06 and twice with dielectric-dependent PBE0, 6 runs (105 atoms): 316 to 490 s each on 16 vCPUs (AMD EPYC).", "melt and quench of the insulator on the channel with PET-MAD, 10 runs (224 atoms): 482 to 1,218 s each on 16 vCPUs (AMD EPYC, Intel Xeon).", "r²SCAN relaxation of the stack in our DFT code, 10 runs (224 atoms): 126 to 474 s each on 16 vCPUs (AMD EPYC, Intel Xeon)."]}